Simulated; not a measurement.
{"formula": "Ba2AuAs3", "space_group": "Fmmm", "property": "band gap", "method": {"name": "HSE06, without phonons or spin–orbit coupling, but for the values that name the coupling", "program": "dft", "known_error": "In our tests HSE06 closed several narrow gaps, of up to 0.3 eV, and an optical one of 0.75 eV. A zero can also be false where the real crystal has a lower symmetry."}, "values": {"band_gap_eV": 0.0, "band_gap_with_spin_orbit_eV": 0.0}, "structure": {"cell": {"a": 9.238, "b": 9.597, "c": 15.166}, "sites": [["Ba", "8f", 0.25, 0.25, 0.25], ["Ba", "8g", 0.2357, 0, 0], ["Au", "8i", 0, 0, 0.3269], ["As", "8i", 0, 0, 0.1624], ["As", "16m", 0, 0.224, 0.4176]], "relaxed_in": "r²SCAN+rVV10", "starting_structure": "a calculated one from the Alexandria database"}, "ground_state": {"method": "r²SCAN+rVV10", "program": "dft", "energy_above_hull_meV_per_atom": 79, "band_gap_eV": 0.0, "band_gap_with_spin_orbit_eV": 0.0, "magnetic_order": "none"}, "notes_on_the_results": {"notes": ["When HSE06 is made self-consistent with spin–orbit coupling, there is still no gap."]}, "run_times": {"this_property": ["HSE06 single point with band energies (12 atoms, 45 k-points, bands at 7 k-points): 59 s on 16 vCPUs (Intel Xeon).", "r²SCAN+SOC single point with band energies (12 atoms, 75 k-points, with a search for the band edges over many further k-points): 24 s on 16 vCPUs (AMD EPYC).", "HSE06+SOC single point with band energies (12 atoms, 45 k-points, bands at 4 k-points): 4.5 min on 32 vCPUs (Intel Xeon).", "r²SCAN single point (12 atoms, 32 k-points): 14 s on 4 vCPUs (AMD EPYC).", "r²SCAN single point (12 atoms, 288 k-points): 10 s on 16 vCPUs (AMD EPYC).", "r²SCAN single point with band energies (12 atoms, 147 k-points, bands at 110 k-points): 21 s on 16 vCPUs (Intel Xeon).", "Together these used 2.9 vCPU-hours."]}}